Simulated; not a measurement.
{"formula": "AcMgSnBr", "space_group": "R-3m", "property": "effective masses", "method": {"name": "r²SCAN+rVV10 without spin–orbit coupling or phonons, as the bare bands' conductivity masses, averaged over each edge's carriers at 300 K", "program": "The DFT code and BoltzTraP2 26.3.1", "known_error": "In our tests against HSE06 with spin–orbit coupling, r²SCAN's mean masses were 8% off for the electrons of 12 semiconductors and 13% off for the holes of nine, which were mostly too light."}, "notes": ["A carrier's mass is the harmonic mean over directions.", "The distance to the next band is the least at one k-point, among the states within 0.1 eV of the edge.", "Spin–orbit coupling on its heavy atoms can change the masses markedly.", "Spin–orbit coupling splits a degenerate valence top, and can make the holes' density-of-states mass lighter.", "Coordinates of k are in the reciprocal axes of the conventional cell.", "The remaining notes are on the crystal's structure and ground state.", "With spin–orbit coupling a gap in r²SCAN+rVV10 is usually too narrow, so it needn't be nearer the real one than the gap without."], "caution": "The crystal's structure or ground state is in some doubt; see the notes after the results.", "values": {"electron_mass_mₑ": 0.52, "electron_masses_by_direction_mₑ": {"in the ab plane": 0.42, "along c": 1.0}, "electron_density_of_states_mass_mₑ": 1.4, "effective_density_of_conduction_states_at_300_K_per_cm3": 4e+19, "conduction_bottom_at": "zone-boundary point k = (0.5, 0, 0.5)", "distance_to_the_next_conduction_band_eV": 0.32, "hole_mass_mₑ": 1.2, "hole_masses_by_direction_mₑ": {"in the ab plane": 0.91, "along c": 3.6}, "hole_density_of_states_mass_mₑ": 2.3, "effective_density_of_valence_states_at_300_K_per_cm3": 8.6e+19, "valence_top_at": "Γ", "distance_to_the_next_valence_band_eV": 0.0}, "structure": {"cell": {"a": 4.827, "c": 38.738}, "sites": [["Ac", "6c", 0, 0, 0.0965], ["Mg", "6c", 0, 0, 0.3078], ["Sn", "6c", 0, 0, 0.3834], ["Br", "6c", 0, 0, 0.1953]], "relaxed_in": "r²SCAN+rVV10", "starting_structure": "a calculated one from the Alexandria database"}, "ground_state": {"method": "r²SCAN+rVV10", "program": "dft", "energy_above_hull_meV_per_atom": 50, "magnetic_order": "none"}, "notes_on_the_results": {"notes": ["Two bands meet at the valence top, to within 5 meV.", "The remaining notes are on the crystal's structure and ground state.", "The crystal's strongest bonds, judged by their lengths, formed layers before its relaxation, and now form a three-dimensional network.", "At its size, the gap in r²SCAN+rVV10 is typically 20 to 40% too narrow, by our tests, and can be under half the real one."]}, "run_times": {"this_property": ["r²SCAN+rVV10 single point with band energies (8 atoms, 100 k-points, bands at 32 k-points): 41 s on 4 vCPUs (Intel Xeon).", "r²SCAN+rVV10 single point with band energies, 5 runs (8 atoms, 100 k-points): from 19 s (bands at 90 k-points) to 49 s (bands at 320 k-points) on 16 vCPUs (Intel Xeon), summing to 2.6 min.", "BoltzTraP2, band interpolation and Boltzmann transport (8 atoms, 6 bands, 499 irreducible k-points): 20 s on 4 vCPUs (AMD EPYC).", "Together these used 46 vCPU-minutes."]}}